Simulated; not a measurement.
{"formula": "La3Ir8In", "space_group": "R3m", "property": "relaxed structure and formation energy", "method": {"name": "r²SCAN", "program": "dft", "known_error": "On alloys and other crystals with few anions or none in our tests, it missed measured formation enthalpies by 0.05 eV per atom and volumes by 1.5% on average. Its competing phases and elements may have used any of our builds. Put on one zero, their energies agreed within 0.13 meV per atom in nine of ten, but about one magnetic run in fifty ended in another state."}, "notes": ["A learned potential took the relaxation's first steps, and DFT finished it. No distortion of lower symmetry was looked for, except any that an order of spins or orbitals brings, so the crystal may be unstable against one.", "The values with spin–orbit coupling rest on a further run, with no atom moved. All the others leave it out.", "The hull is built from a list of measured and predicted phases of these elements, in the same method. Most of those were relaxed by a learned potential and then loosely by DFT, which in a few left the potential's cell as it was.", "In our tests the cohesive energies of 22 transition metals missed by 0.4 eV per atom on average, and a compound carries its elements' errors in proportion.", "The states at the Fermi level are averaged over about 0.1 eV.", "A label such as La1 counts that element's sites, in the structure's order.", "The formation energy is relative to double hcp La, fcc Ir and tetragonal In.", "Our list of phases has no other structure of this formula, so none was compared."], "caution": "Some of these results are doubtful; see the notes after them.", "values": {"formation_energy_eV_per_atom": -0.568, "energy_above_hull_meV_per_atom": 53, "cohesive_energy_eV_per_atom": 6.5, "band_gap_eV": 0.0, "states_at_fermi_level_per_eV_per_atom": 1.17, "unenhanced_sommerfeld_coefficient_mJ_per_K2_per_mol_of_atoms": 2.75, "density_g_per_cm3": 15.36, "volume_Å3_per_atom": 18.64, "magnetic_order": "none", "formation_energy_with_spin_orbit_eV_per_atom": -0.576, "band_gap_with_spin_orbit_eV": 0.0, "states_at_fermi_level_with_spin_orbit_per_eV_per_atom": 0.95, "dimensions_of_bonding": 3, "is_polar": true, "nearest_neighbours_Å": {"Ir–Ir": 2.67, "Ir–In": 3.09, "La–Ir": 3.09}, "neighbours": {"La1": "12 Ir (3 at 3.09, 3 at 3.16 and 6 at 3.18 Å), 3 In at 3.28 Å and 1 La at 3.37 Å", "La2": "12 Ir (3 at 3.17, 6 at 3.19 and 3 at 3.21 Å) and 4 La (3 at 3.34 and 1 at 3.37 Å)", "La3": "12 Ir (6 at 3.15, 3 at 3.19 and 3 at 3.28 Å), 1 In at 3.27 Å and 3 La at 3.34 Å", "Ir1": "6 Ir (3 at 2.67 and 3 at 2.69 Å), 3 In at 3.16 Å and 3 La at 3.16 Å [icosahedron]", "Ir2": "6 Ir (3 at 2.72 and 3 at 2.74 Å) and 6 La (3 at 3.17 and 3 at 3.19 Å) [icosahedron]", "Ir3": "6 Ir at 2.67 to 2.74 Å, 4 La (1 at 3.09, 2 at 3.15 and 1 at 3.21 Å) and 2 In at 3.17 Å [icosahedron]", "Ir4": "6 Ir at 2.68 to 2.73 Å, 1 In at 3.09 Å and 5 La (2 at 3.18, 2 at 3.19 and 1 at 3.28 Å) [icosahedron]", "In": "12 Ir (3 at 3.09, 3 at 3.16 and 6 at 3.17 Å) and 4 La (1 at 3.27 and 3 at 3.28 Å)"}, "lowest_mixture_of_other_formulas": [{"formula": "LaIr2", "space_group": "Fd-3m", "share_of_atoms": 0.75, "formation_energy_eV_per_atom": -0.781, "structure_is_from": "the Materials Project"}, {"formula": "IrIn2", "space_group": "Fm-3m", "share_of_atoms": 0.125, "formation_energy_eV_per_atom": -0.282, "structure_is_from": "Alexandria"}, {"formula": "Ir", "share_of_atoms": 0.125}], "energy_above_that_mixture_meV_per_atom": 53}, "structure": {"cell": {"a": 5.409, "c": 26.493}, "sites": [["La", "3a", 0, 0, 0], ["La", "3a", 0, 0, 0.127], ["La", "3a", 0, 0, 0.5053], ["Ir", "3a", 0, 0, 0.3142], ["Ir", "3a", 0, 0, 0.8143], ["Ir", "9b", 0.166, 0.834, 0.8993], ["Ir", "9b", 0.1681, 0.8319, 0.3965], ["In", "3a", 0, 0, 0.6287]], "relaxed_in": "r²SCAN", "before_relaxation": {"source": "a calculated one from the Alexandria database", "space_group": "R3m", "cell": {"a": 5.435, "c": 26.652}, "sites": [["La", "3a", 0, 0, 0], ["La", "3a", 0, 0, 0.1269], ["La", "3a", 0, 0, 0.5049], ["Ir", "3a", 0, 0, 0.3144], ["Ir", "3a", 0, 0, 0.8144], ["Ir", "9b", 0.1662, 0.8338, 0.899], ["Ir", "9b", 0.1678, 0.8322, 0.3969], ["In", "3a", 0, 0, 0.6283]]}}, "notes_on_the_results": {"notes": ["No lower state came from starting with parallel or opposed spins. The first, coarse run had moments, which died in the relaxation.", "Spin–orbit coupling's change in the states at the Fermi level is so large that it may come from a sharp peak in the density of states, and is then unreliable."]}, "run_times": {"relaxation_and_ground_state": ["The learned potential PET-MAD, first guess at the structure, which DFT may not use (12 atoms): 16 s on 4 vCPUs (AMD EPYC).", "r²SCAN single point, 18 runs (12 atoms): from 17 s (196 k-points, light settings) to 91 s (196 k-points, spin-polarised, light settings) on 4 vCPUs, summing to 13 min.", "r²SCAN single point, 3 runs (12 atoms, 196 k-points, spin-polarised, light settings): 18 to 28 s each on 16 vCPUs, summing to 72 s.", "r²SCAN relaxation, 2 runs (12 atoms, 196 k-points, spin-polarised, 5 steps): 15 to 29 s each on 16 vCPUs (AMD EPYC).", "r²SCAN single point with band energies (12 atoms, 242 k-points, bands at 98 k-points): 11 s on 16 vCPUs (AMD EPYC).", "r²SCAN single point with density of states (12 atoms, 108 k-points, 864-point k-mesh for the density of states): 11 s on 16 vCPUs (AMD EPYC).", "r²SCAN+SOC single point with density of states (12 atoms, 108 k-points, 864-point k-mesh for the density of states): 56 s on 16 vCPUs (Intel Xeon).", "Together these used 1.8 vCPU-hours."]}}